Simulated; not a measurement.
{"title": "On fluorinated β-Ga₂O₃(010), with 11.6 F per nm², one Ga atom takes 3 C₂H₅ in exchange for the surface's halide", "sort": "ligand exchange", "process": "A model of a step in thermal atomic layer etching. Materials and reagents are varied systematically, so this pair needn't be a known or workable etch.", "surface": "fluorinated β-Ga₂O₃(010), with 11.6 F per nm². The reacting atom is one of the top Ga atoms, chosen for its bonds to F. It starts with 3 F and 2 O as neighbours, of which no F is terminal.", "notation": "Each energy is that of its equation's right side less the left, so it's negative where energy is released. What isn't in square brackets is a gas.", "series": [{"series": "On fluorides and fluorinated surfaces, a metal atom takes 3 C₂H₅ in exchange for the surface's halide", "what_changes": "the surface", "here": "fluorinated β-Ga₂O₃(010), with 11.6 F per nm²"}, {"series": "On fluorinated β-Ga₂O₃(010), with 11.6 F per nm², one Ga atom takes 3 of an anionic ligand in exchange for the surface's halide", "what_changes": "the ligand", "here": "C₂H₅"}, {"series": "On fluorinated β-Ga₂O₃(010), with 11.6 F per nm², one Ga atom takes one C₂H₅ after another", "what_changes": "their number", "here": 3}, {"series": "On fluorides and fluorinated surfaces, a metal atom takes as many C₂H₅ as its valence", "what_changes": "the surface", "here": "fluorinated β-Ga₂O₃(010), with 11.6 F per nm²"}], "method": {"slab": "The slab was cut from the bulk crystal, with 6 planes, of which the lowest 2 are held. Some of the top layer's O were each exchanged for two F, at places that were sought with the learned potential PET-MAD and ranked in r²SCAN+rVV10. Its back has the same ending, which is held too. For this record DFT relaxed all but the 48 held atoms of the slab's 136 (Ga₄₈O₅₆F₃₂), in a periodic cell of 11.59 by 12.21 Å at 104° (1.37 nm²) that is 30 Å high.", "dft": "Plane-wave PAW DFT in our DFT code, with a cutoff of 570 eV (around which the plane waves fade out), the Γ point alone, Gaussian smearing of 0.02 eV and a dipole correction. Each gas is one molecule in a box, at the same cutoff. Structures were converged on r²SCAN+rVV10's own forces, to 0.03 eV/Å unless a doubt says otherwise, by our optimiser, in which a learned potential only chooses the next point. Each energy is then a single point with a search for lower electronic states, magnetic ones included. The values in HSE06-D3(BJ), rev-vdW-DF2, RPBE and ωB97M-V are such single points on r²SCAN+rVV10's structures, and not those methods' own minima or saddles. RPBE has no dispersion term, so can put a state that dispersion binds, as it does a large adsorbed molecule, far too high.", "search": "Each changed surface was searched with the potential PET-MAD-S 1.6, learned from r²SCAN without spin, with D3(BJ) added, in 480 to 624 relaxations from random starts, short hot dynamics, ligands placed anew and hops of anions. Only forms in which every ligand is whole and bonded to the reacting atom, and no other metal atom has moved by over 1.6 Å, were counted. Those counts include a deeper search, from new starts and with more moves of anions, for the surface with 2 C₂H₅ on its Ga atom and 2 F fewer and the surface without its Ga atom and 3 F. The vacancy was also searched without the limit on moves. Molecules' shapes and spins were searched with the learned potential OrbMol-v2. DFT relaxed the lowest one or few of each, and its own lowest is given. A lower form may exist."}, "known_errors": ["This sort missed our check against the temperatures at which chlorosilanes and TiCl₄ begin to etch fluoride powders, which tests only an order. Over 17 cases, the energy of an atom's whole removal from one flat face in r²SCAN+rVV10 put 28 of 38 like pairs (74%) in the measured order, where the mark was 75% and chance gives 50%. Those cases rest on seven slabs, and no other ligand or sort of surface was tested.", "A search with twice the effort and another seed led DFT to a form of one of the changed surfaces over 0.1 eV lower in 11 of 46 repeated cases (by up to 1.33 eV). Those repeats were made without any deeper search. On halides, slabs with 1.5 to 2.1 times the atoms changed 12 cases' energies by 0.076 eV on average (2.1% of their mean size), and by at most 0.22. VASP, on the same structures and where it found the same total moments, changed 26 cases' energies by 0.035 eV on average (1.3% of their mean size), and by at most 0.18. A finer k-mesh changed 24 cases' energies by 0.007 eV on average (0.2% of their mean size), and by at most 0.08.", "With two or more ligands on the atom, one search alone can miss a far lower form. ", "Molecules and crystals passed our check of the changes between like cases, against measured or tabulated enthalpies, which include the vibrations that these energies lack. r²SCAN+rVV10's mean errors, with their shares of the enthalpies' mean size, were 0.17 eV (5%) for 19 sublimations of halides, 0.10 eV (9%) for 13 gaseous dimers and adducts, 0.31 eV (33%) for 9 gas reactions that each exchange two to four F for Cl (half of it from InF₃ alone) and 0.33 eV (35%) for 4 reactions that form gaseous acetylacetonates. In the first two groups its values mostly lie above the enthalpies. On r²SCAN+rVV10's structures the four shares were 4, 8, 50 and 52% in HSE06-D3(BJ); 11, 10, 39 and 46% in rev-vdW-DF2; 43, 42, 41 and 53% in RPBE; 4, 5, 35 and 24% in ωB97M-V.", "Energies are electronic ones, extrapolated to no smearing, with no zero-point, thermal or entropy terms and no spin–orbit coupling. They hold for this slab and coverage, and the slab's size wasn't varied for this case.", "These are differences between minima. No barrier was calculated, nor any decomposition of the ligands, and each gas is the one written molecule, though some would condense or form larger ones."], "values": [{"quantity": "energy for the atom to leave as its plain halide", "definition": "[the starting surface] → [the surface without its Ga atom and 3 F] + GaF₃", "eV": {"r²SCAN+rVV10": 4.97, "HSE06-D3(BJ)": 4.35, "rev-vdW-DF2": 3.98, "RPBE": 2.21, "ωB97M-V": 4.9}, "agreement": "The 4 methods with dispersion agree on the sign, and span 0.99 eV, or 20% of r²SCAN+rVV10's value. RPBE, without dispersion, has the same sign as r²SCAN+rVV10."}, {"quantity": "energy of the whole removal from this site", "definition": "[the starting surface] + 3 C₂H₆ → [the surface without its Ga atom and 3 F] + Ga(C₂H₅)₃ + 3 HF", "eV": {"r²SCAN+rVV10": 8.17, "HSE06-D3(BJ)": 7.24, "rev-vdW-DF2": 6.97, "RPBE": 5.37, "ωB97M-V": 7.9}, "agreement": "The 4 methods with dispersion agree on the sign, and span 1.20 eV, or 15% of r²SCAN+rVV10's value. RPBE, without dispersion, has the same sign as r²SCAN+rVV10."}, {"quantity": "energy of the vacancy's healing", "definition": "[the surface without its Ga atom and 3 F] → [the surface without its Ga atom and 3 F, with its other metal atoms free to change sites]", "eV": {"r²SCAN+rVV10": -1.22, "HSE06-D3(BJ)": -1.05, "rev-vdW-DF2": -0.94, "RPBE": -0.64, "ωB97M-V": -1.12}, "agreement": "The 4 methods with dispersion agree on the sign, and span 0.28 eV, or 23% of r²SCAN+rVV10's value. RPBE, without dispersion, has the same sign as r²SCAN+rVV10."}, {"quantity": "dimerisation energy of the product", "definition": "2 Ga(C₂H₅)₃ → (Ga(C₂H₅)₃)₂", "eV": {"r²SCAN+rVV10": -0.43, "HSE06-D3(BJ)": -0.3, "rev-vdW-DF2": -0.26, "RPBE": 0.54, "ωB97M-V": -0.35}, "agreement": "The 4 methods with dispersion agree on the sign, and span 0.17 eV, or 40% of r²SCAN+rVV10's value. RPBE, without dispersion, has the opposite sign to r²SCAN+rVV10."}, {"quantity": "energy of the whole removal from this site by that reagent", "definition": "[the starting surface] + 3 Zn(C₂H₅)₂ → [the surface without its Ga atom and 3 F] + Ga(C₂H₅)₃ + 3 ZnF(C₂H₅)", "eV": {"r²SCAN+rVV10": 4.22, "HSE06-D3(BJ)": 3.59, "rev-vdW-DF2": 3.17, "RPBE": 1.52, "ωB97M-V": 4.12}, "agreement": "The 4 methods with dispersion agree on the sign, and span 1.05 eV, or 25% of r²SCAN+rVV10's value. RPBE, without dispersion, has the same sign as r²SCAN+rVV10."}], "notes": ["DFT gave no minimum for the Ga atom with 3 C₂H₅ on it. As it relaxed the proposed forms, a ligand was no longer bonded to the reacting atom. So the values that need it aren't given.", "In the search for the surface with 2 C₂H₅ on its Ga atom and 2 F fewer, the learned potential met a form 1.36 eV below its own lowest, in which a ligand was no longer bonded to the reacting atom, and which DFT didn't calculate. That form was passed over, so the state may be metastable.", "With 2 C₂H₅, the Ga atom has moved 4.4 Å from its site, and is already partly removed.", "The energies of leaving and removal are to the vacancy at the atom's own site. Adding the energy of healing gives them once its neighbours have moved."], "states": {"about": "All of these are r²SCAN+rVV10's, unless a key names another method. An atom's number is its place in the cell, and a bonded neighbour is any atom within about 1.3 times the sum of the covalent radii. A slab's gap and edges are those of the whole thin slab at its k-points, surface states and underside included, so they aren't the material's own. Where a molecule has no bound empty level, its LUMO is a state of its box. The dipole is the whole cell's, and is positive where its positive end is on top. Numbers differ from state to state. Positions are those of the reacting atom, its ligands and their bonded neighbours, or of the atoms around a vacancy, with the vacuum along +z.", "each": [{"state": "the starting surface", "formula": "Ga₄₈O₅₆F₃₂", "bonded_neighbours_Å": {"Ga125": "O102 1.85, O116 1.87, F109 1.93, F131 1.94, F129 1.98"}, "bonds_that_tie_it_to_the_surface_Å": {"Ga125": [1.85, 1.87, 1.93, 1.94, 1.98]}, "bader_charges_e": {"Ga125": 2.11}, "gap_eV": {"r²SCAN+rVV10": 3.34, "HSE06-D3(BJ)": 4.58}, "band_edges_from_the_vacuum_eV": {"r²SCAN+rVV10": {"highest_filled": -8.92, "lowest_empty": -5.59}, "HSE06-D3(BJ)": {"highest_filled": -9.83, "lowest_empty": -5.24}}, "dipole_e_Å": 0.0, "positions_Å": "O102 4.33 -0.01 13.62; F109 5.69 2.14 14.81; O116 2.88 2.11 14.84; Ga125 4.26 0.91 15.23; F129 5.79 0.00 16.08; F131 2.89 0.00 16.27"}, {"state": "the surface with 2 C₂H₅ on its Ga atom and 2 F fewer", "formula": "Ga₄₈C₄H₁₀O₅₆F₃₀", "other_starts_relaxed_by_dft_lie_higher_by_eV": [0.39, 0.42, 0.42, 0.55], "bonded_neighbours_Å": {"Ga125": "C135 1.93, C142 1.95, F109 2.04, F131 2.14"}, "bonds_that_tie_it_to_the_surface_Å": {"Ga125": [2.04, 2.14]}, "ligands'_bonds_to_metal_atoms_Å": ["C₂H₅: C135–Ga125 1.93", "C₂H₅: C142–Ga125 1.95"], "rise_from_its_starting_place_Å": 2.23, "bader_charges_e": {"Ga125": 1.47, "C135": -0.35, "C142": -0.36, "sum over the ligands": -0.59}, "gap_eV": {"r²SCAN+rVV10": 2.12, "HSE06-D3(BJ)": 3.0}, "dipole_e_Å": 0.25}, {"state": "C₂H₆", "formula": "C₂H₆", "bonded_neighbours_Å": {"H1": "C2 1.09"}, "bader_charges_e": {"H1": -0.02, "C2": 0.06}}, {"state": "HF", "formula": "HF", "bonded_neighbours_Å": {"H1": "F2 0.92"}, "bader_charges_e": {"H1": 0.72, "F2": -0.72}}, {"state": "the surface without its Ga atom and 3 F", "formula": "Ga₄₇O₅₆F₂₉", "other_starts_relaxed_by_dft_lie_higher_by_eV": [0.31], "bonded_neighbours_Å": {"Ga125": "F129 1.74, O103 1.90, O102 1.94, O115 1.96, O113 2.07", "O115": "Ga117 1.78, Ga99 1.89, Ga125 1.96", "O102": "Ga81 1.84, Ga98 1.87, Ga125 1.94", "Ga117": "F131 1.72, F110 1.94, O115 1.78, O90 1.88", "F129": "Ga125 1.74", "F127": "Ga124 1.72", "Ga97": "O112 1.91, O101 1.92, O85 1.93, O105 2.07, O73 2.13, F110 1.94", "Ga124": "F127 1.72, F109 1.87, O114 1.83, O101 1.87"}, "gap_eV": {"r²SCAN+rVV10": 3.19, "HSE06-D3(BJ)": 4.46}, "dipole_e_Å": -0.48, "positions_Å": "Ga97 4.27 13.74 13.60; O102 1.35 11.76 13.66; O115 -0.17 13.72 14.86; Ga117 1.11 14.94 15.05; Ga124 4.48 10.82 15.21; Ga125 -0.06 11.77 14.98; F127 4.19 11.77 16.62; F129 -0.16 11.69 16.72"}, {"state": "Ga(C₂H₅)₃", "formula": "GaC₆H₁₅", "other_starts_relaxed_by_dft_lie_higher_by_eV": [0.03], "bonded_neighbours_Å": {"Ga1": "C2 1.97, C16 1.97, C9 1.97"}, "bader_charges_e": {"Ga1": 1.26, "C2": -0.36, "C9": -0.36, "C16": -0.36}, "homo_lumo_gap_eV": {"r²SCAN+rVV10": 4.8, "HSE06-D3(BJ)": 5.54}, "positions_Å": "Ga1 9.76 9.55 7.82; C2 10.83 11.03 7.08; C3 12.34 10.83 7.14; H4 10.54 11.95 7.61; H5 10.50 11.19 6.05; H6 12.65 9.94 6.59; H7 12.69 10.71 8.17; H8 12.89 11.68 6.72; C9 7.79 9.67 7.82; C10 7.21 10.95 7.22; H11 7.45 9.55 8.86; H12 7.40 8.79 7.30; H13 7.51 11.07 6.17; H14 7.56 11.84 7.75; H15 6.12 10.97 7.24; C16 10.66 7.96 8.55; C17 9.72 6.90 9.14; H18 11.38 8.30 9.30; H19 11.27 7.53 7.75; H20 9.02 6.53 8.39; H21 9.13 7.29 9.96; H22 10.27 6.03 9.52"}, {"state": "GaF₃", "formula": "GaF₃", "bonded_neighbours_Å": {"Ga1": "F4 1.72, F2 1.72, F3 1.72"}, "bader_charges_e": {"Ga1": 2.07, "F4": -0.69}}, {"state": "the surface without its Ga atom and 3 F, with its other metal atoms free to change sites", "formula": "Ga₄₇O₅₆F₂₉", "other_starts_relaxed_by_dft_lie_higher_by_eV": [0.27, 0.5], "bonded_neighbours_Å": {"Ga124": "O112 1.88, O114 1.89, O102 1.91, O103 1.95, F127 1.94", "O114": "Ga116 1.81, Ga124 1.89, Ga99 1.94", "O102": "Ga81 1.82, Ga98 1.89, Ga124 1.91", "Ga116": "F130 1.72, F126 1.92, O114 1.81, O90 1.85", "F127": "Ga125 1.87, Ga124 1.94", "Ga97": "O85 1.89, O111 1.89, O101 1.93, O105 2.02, O73 2.20, F126 1.94", "Ga98": "O86 1.87, O112 1.88, O102 1.89, O107 1.96, O74 1.98", "Ga125": "F128 1.86, F127 1.87, F110 1.90, F109 1.90, O103 2.02, O104 2.03"}, "gap_eV": {"r²SCAN+rVV10": 3.37, "HSE06-D3(BJ)": 4.61}, "dipole_e_Å": -0.31}, {"state": "(Ga(C₂H₅)₃)₂", "formula": "Ga₂C₁₂H₃₀", "other_starts_relaxed_by_dft_lie_higher_by_eV": [0.01], "bonded_neighbours_Å": {"Ga1": "C9 1.97, C2 1.97, C16 2.04, Ga23 2.71", "Ga23": "C38 1.97, C31 1.98, C24 2.04, Ga1 2.71"}, "bader_charges_e": {"Ga1": 1.25, "Ga23": 1.25, "C38": -0.34}}, {"state": "Zn(C₂H₅)₂", "formula": "ZnC₄H₁₀", "bonded_neighbours_Å": {"Zn1": "C2 1.93, C9 1.93"}, "bader_charges_e": {"Zn1": 0.78, "C9": -0.31}}, {"state": "ZnF(C₂H₅)", "formula": "ZnC₂H₅F", "bonded_neighbours_Å": {"Zn1": "F2 1.74, C3 1.90"}, "bader_charges_e": {"Zn1": 0.99, "F2": -0.72, "C3": -0.27}}]}, "run_times": ["r²SCAN+rVV10 relaxation in our DFT code, with the learned potential PET-MAD choosing the steps, 18 runs (132 to 154 atoms): 33 to 908 s each on 16 vCPUs (AMD EPYC, Intel Xeon, Intel Xeon Platinum 8375C, Intel Xeon Platinum 8488C).", "r²SCAN+rVV10 single point in our DFT code, with a search for lower electronic states, 18 runs (132 to 154 atoms): 56 to 373 s each on 16 vCPUs (AMD EPYC, Intel Xeon).", "search for low forms with the learned potential PET-MAD and D3(BJ), 7 runs (132 to 154 atoms): 922 to 4,405 s each on 16 vCPUs (AMD EPYC, Intel Xeon).", "search for low forms with the learned potential PET-MAD and D3(BJ), 3 runs (132 to 136 atoms): 1,759 to 1,982 s each on 32 vCPUs (AMD EPYC, Intel Xeon).", "rev-vdW-DF2 single point in our DFT code, with a search for lower electronic states, 4 runs (132 to 148 atoms): 44 to 115 s each on 16 vCPUs (AMD EPYC).", "RPBE single point in our DFT code, with a search for lower electronic states, 4 runs (132 to 148 atoms): 32 to 83 s each on 16 vCPUs (AMD EPYC).", "HSE06-D3(BJ) single point in our DFT code, with a search for lower electronic states, 3 runs (132 to 136 atoms): 14 to 20 s each on one H200.", "ωB97M-V single point in our DFT code, with a search for lower electronic states, 3 runs (132 to 136 atoms): 28 to 46 s each on one H200.", "HSE06-D3(BJ) single point in our DFT code, with a search for lower electronic states (148 atoms): 902 s on 16 vCPUs (AMD EPYC 9755).", "ωB97M-V single point in our DFT code, with a search for lower electronic states (148 atoms): 1,237 s on 16 vCPUs (AMD EPYC).", "search for a molecule's low forms with the learned potential OrbMol-v2, 7 runs (2 to 43 atoms): 11 to 289 s each on 8 vCPUs (AMD EPYC, Intel Xeon).", "r²SCAN+rVV10 relaxation of a molecule in our DFT code, with the learned potential OrbMol-v2 choosing the steps, 9 runs (2 to 44 atoms): 12 to 206 s each on 16 vCPUs (AMD EPYC).", "r²SCAN+rVV10 single point of a molecule in our DFT code, with a search for lower electronic states, 6 runs (2 to 22 atoms): 29 to 65 s each on 8 vCPUs (AMD EPYC).", "rev-vdW-DF2 single point of a molecule in our DFT code, with a search for lower electronic states, 6 runs (2 to 22 atoms): 18 to 175 s each on 8 vCPUs (AMD EPYC, Intel Xeon).", "RPBE single point of a molecule in our DFT code, with a search for lower electronic states, 6 runs (2 to 22 atoms): 9 to 47 s each on 8 vCPUs (AMD EPYC).", "HSE06-D3(BJ) single point of a molecule in our DFT code, with a search for lower electronic states, 3 runs (2 to 8 atoms): 19 to 24 s each on 8 vCPUs (AMD EPYC).", "ωB97M-V single point of a molecule in our DFT code, with a search for lower electronic states, 3 runs (2 to 8 atoms): 61 to 66 s each on 8 vCPUs (AMD EPYC).", "r²SCAN+rVV10 single point of a molecule in our DFT code, with a search for lower electronic states, 3 runs (22 to 44 atoms): 64 to 170 s each on 16 vCPUs (AMD EPYC, Intel Xeon).", "HSE06-D3(BJ) single point of a molecule in our DFT code, with a search for lower electronic states, 2 runs (22 to 44 atoms): 89 to 397 s each on 16 vCPUs (Intel Xeon).", "ωB97M-V single point of a molecule in our DFT code, with a search for lower electronic states, 2 runs (22 to 44 atoms): 149 to 316 s each on 16 vCPUs (AMD EPYC, Intel Xeon).", "rev-vdW-DF2 single point of a molecule in our DFT code, with a search for lower electronic states (44 atoms): 44 s on 16 vCPUs (AMD EPYC).", "RPBE single point of a molecule in our DFT code, with a search for lower electronic states (44 atoms): 40 s on 16 vCPUs (AMD EPYC).", "HSE06-D3(BJ) single point of a molecule in our DFT code, with a search for lower electronic states, 2 runs (9 to 15 atoms): 10 to 13 s each on one H200.", "ωB97M-V single point of a molecule in our DFT code, with a search for lower electronic states, 2 runs (9 to 15 atoms): 15 to 20 s each on one H200."]}